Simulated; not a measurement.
{"formula": "Ir3InB2", "space_group": "Pmma", "property": "optical response and colour of a metal", "method": {"name": "r²SCAN", "program": "dft", "known_error": "In our tests on 21 metals, its reflectance near 633 nm missed the measured one by 4 percentage points in the median, but by 19 to 28 in copper, TiN and AuAl₂, and in an earlier test by 38 in VN."}, "notes": ["The spectrum is that of independent particles, without local fields or spin–orbit coupling. The free electrons' damping isn't calculated, but taken as 0.1 eV. The transitions between bands are smeared by 0.1 eV, and their lifetimes, which would smooth peaks and dips, are left out.", "The lowest plasmon is taken as the first energy at which ε₁ rises through zero with an ε₂ under 2, or under 5 if that zero is sharp. The strongest peak of energy loss can lie far higher. Over 8 eV ε₁ often grazes zero, so the plasmon can be many eV wide, and another zero could have counted. Its energy hasn't been tested against measurement."], "values": {"unscreened_plasma_energy_of_free_electrons_eV": 4.27, "least_unscreened_plasma_energy_over_polarisations_eV": 2.69, "polarisation_of_plasmon_and_onset": "along b", "lowest_plasmon_eV": 22.97, "interband_onset_eV": null, "reflectance_percent": {"450 nm": 43, "550 nm": 45, "633 nm": 45, "650 nm": 46}, "permittivity_at_633_nm": {"ε1": 4.9, "ε2": 13}, "interband_ε2": {"0.5 eV": 43, "0.75 eV": 36, "1 eV": 27, "1.25 eV": 18, "1.5 eV": 16, "2 eV": 12, "3 eV": 13, "5 eV": 12}, "colour_CIELAB": {"L*": 73, "a*": 0, "b*": 2, "C*": 2}, "sunlight_absorbed_by_an_opaque_piece_percent": 49, "daylight_through_a_10_nm_film_percent": 31, "width_of_hyperbolic_range_eV": 0.0, "absorption_of_a_small_sphere_in_water_um2_per_um3": {"400 to 700 nm": 12, "700 to 1350 nm": 6.3}, "mean_interband_ε2_from_800_to_2500_nm": 27}, "structure": {"cell": {"a": 5.695, "b": 2.925, "c": 9.212}, "sites": [["Ir", "2a", 0, 0, 0], ["Ir", "4j", 0.0025, 0.5, 0.2718], ["In", "2e", 0.25, 0, 0.5093], ["B", "2e", 0.25, 0, 0.1944], ["B", "2f", 0.25, 0.5, 0.8965]], "relaxed_in": "r²SCAN", "starting_structure": "a calculated one from the Alexandria database"}, "ground_state": {"method": "r²SCAN", "program": "dft", "energy_above_hull_meV_per_atom": 57, "magnetic_order": "none"}, "notes_on_the_results": {"notes": ["A reflectance is a flat surface's at normal incidence, and the colour is that of its mirror reflection in daylight. They and ε are means over polarisations. The film is free-standing, and the sunlight is AM1.5G. The sphere is far smaller than the wavelength, and a value for a range is a mean over photon energy.", "The crystal is so anisotropic that the film is calculated from the whole tensor of ε, and not from its mean. The film's value is the daylight that passes through flat grains which are much wider than the wavelength, averaged over all their orientations, for unpolarised light that falls face on. A single crystal 10 nm thick would pass 28 to 35%, depending on its orientation. A film whose grains are far smaller than its thickness would pass 31%, by Bruggeman's effective medium. We haven't tested either model of the grains against a measured film, and grains of a size between them can give a value outside both.", "The free electrons' plasma energy is 4.27 eV (2.7 along a, 5.3 along b and 4.4 along c). The plasmon is given for light polarised along b, where the crystal conducts best. That polarisation's ε₁ first rises through zero at 1.63 eV, but with an ε₂ of 11 that is too damped to count as a plasmon. The lowest zero that is sharp, or has little loss, is the plasmon at 22.97 eV.", "Up to 8 eV, the mean ε₂ of the transitions between bands has a local peak of 15 at 3.6 eV. For light polarised along b, the ε₂ of the transitions between bands is already over 1 at 0.3 eV, the lowest energy that is looked at, so no onset is given. A clear window, in which it stays under 1 just above the plasmon, is looked for only where the plasmon lies under 5 eV.", "At 633 nm, by axis, ε is 15 + 7.2i along a, 4.0 + 12i along b and −4.3 + 19i along c. Depending on the polarisation, it reflects 38% along a, 41% along b and 58% along c, a contrast of 20 points.", "The absorption of a small sphere of it in water has no strong, clear peak between 0.5 and 5 eV, but rises to 39 μm² per μm³ by 5 eV. The sphere's plasmon needs ε₁ near −3.5 and a small ε₂.", "From 0.47 eV to 2.49 eV, ε₁ is negative for one polarisation and positive for another, and that is the widest of several such stretches. But to count as hyperbolic it has to be larger in size than ε₂ in both, and no such range is 0.05 eV wide. Within that stretch it comes nearest at 1.31 eV, where ε is 8.7 + 11i along a, −11 + 14i along b and −4.7 + 27i along c."]}, "run_times": {"this_property": ["r²SCAN single point with independent-particle optics (12 atoms, 396 k-points, 198-point k-mesh for the optics, 151 bands, k·p interpolation between the k-points): 2.6 min on 4 vCPUs (AMD EPYC)."]}}